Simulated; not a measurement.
{"formula": "PbSnTe2", "space_group": "P4/mmm", "property": "band gap", "method": {"name": "HSE06, without phonons or spin–orbit coupling, but for the values that name the coupling", "program": "dft"}, "notes": ["The change that spin–orbit coupling makes to the gap is from HSE06 made self-consistent with it.", "In our tests on 16 gaps under 4 eV, HSE06 with the coupling was 0.2 eV narrower than measured on average, and it can be 1 eV narrower in an ionic crystal."], "caution": "Some of these results are doubtful; see the notes after them.", "values": {"band_gap_eV": 0.28, "gap_type": "direct", "valence_top_at": "R", "conduction_bottom_at": "R", "least_direct_gap_eV": 0.28, "band_gap_with_spin_orbit_eV": 0.0}, "structure": {"cell": {"a": 4.537, "c": 6.414}, "sites": [["Pb", "1a", 0, 0, 0], ["Sn", "1d", 0.5, 0.5, 0.5], ["Te", "1b", 0, 0, 0.5], ["Te", "1c", 0.5, 0.5, 0]], "relaxed_in": "r²SCAN+rVV10", "starting_structure": "an ordered model of a disordered alloy, made by putting other elements into a structure from the Materials Project or the Crystallography Open Database and relaxing it with the learned potential PET-OMat"}, "ground_state": {"method": "r²SCAN+rVV10", "program": "dft", "energy_above_hull_meV_per_atom": 8, "band_gap_eV": 0.13, "band_gap_with_spin_orbit_eV": 0.0, "magnetic_order": "none"}, "notes_on_the_results": {"notes": ["With the coupling, any gap is under 0.05 eV."], "on_the_method": {"known_error": "In our tests on 27 semiconductors to which it gave under 1 eV, HSE06 missed the measured gap by 0.2 eV on average."}}, "run_times": {"this_property": ["HSE06 single point with band energies, 4 runs (4 atoms, 108 k-points): from 12 s (bands at 1 k-point) to 16 s (bands at 4 k-points) on 16 vCPUs (AMD EPYC), summing to 52 s.", "HSE06+SOC single point with band energies, 5 runs (4 atoms, 108 k-points): from 55 s (bands at 2 k-points) to 3.6 min (bands at 6 k-points) on 16 vCPUs, summing to 8.9 min.", "Together these used 2.6 vCPU-hours."]}}